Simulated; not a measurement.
{"formula": "Zr4CuSi4", "space_group": "C2/m", "property": "surface energy and work function", "of": {"face": "(0 1 0)", "termination": "Zr4CuSi4, with Zr4CuSi4 at 1.89 Å beneath it as cut"}, "method": {"name": "r²SCAN on a slab", "program": "dft", "known_error": "In our r²SCAN tests, work functions were 0.2 eV too low on average and up to 0.7 (37 faces of 16 crystals), and five elements' mean surface energies within 21% of measurement; compounds' are untested."}, "notes": ["The surface stress is rough: in our test on one face of a metal, it went from 0.8 to 1.9 N/m with the mesh and the thickness.", "The cut breaks 24.8 Zr–Si (2.74 to 2.89 Å), 9.9 Zr–Zr (3.30 to 3.44 Å), 5.0 Cu–Si (2.38 Å) and 5.0 Zr–Cu (3.08 Å) bonds per nm², for the two new faces together.", "The slab is bare and stoichiometric. A learned potential (PET-OMat) chose its cut and starting positions, from which r²SCAN relaxed it. A reconstruction may have been missed, and no other thickness was tried."], "structure": {"cell": {"a": 9.83, "b": 3.783, "c": 8.698, "beta": 109.44}, "sites": [["Zr", "4i", 0.1085, 0, 0.3802], ["Zr", "4i", 0.2442, 0, 0.8424], ["Cu", "2a", 0, 0, 0], ["Si", "4i", 0.3876, 0, 0.386], ["Si", "4i", 0.4639, 0, 0.1482]], "relaxed_in": "r²SCAN", "starting_structure": "a guess, made by putting other elements into another crystal's structure, and relaxing or resizing it with learned potentials", "slab": {"atoms": 54, "thickness_A": 11.3, "surface_cell": {"a": 8.7, "b": 9.83, "gamma": 109.4}}}, "values": {"surface_energy_J_per_m2": 2.42, "work_function_eV": 3.95, "tensile_surface_stress_averaged_over_directions_N_per_m": 1.6, "outer_atoms_move_out_from_slab_middle_A": {"Zr": -0.11, "Cu": -0.07, "Si": 0.03}}, "ground_state": {"method": "r²SCAN", "program": "dft", "energy_above_hull_meV_per_atom": 0, "magnetic_order": "none"}, "run_times": {"this_property": ["The learned potential PET-OMat, first guess at the structure, which DFT may not use (9 atoms): 9 s on 4 vCPUs (AMD EPYC).", "The learned potential PET-OMat, screening and relaxations of candidate slabs, 3 runs (at most 112 atoms): from 21 s (1 face) to 3.5 min (16 faces) on 16 vCPUs, summing to 4.2 min.", "r²SCAN relaxation in a fixed cell, 4 runs (cell with vacuum): from 15 s (18 atoms, 100 k-points, 5 steps) to 80 s (45 atoms, 28 k-points, 5 steps) on 16 vCPUs, summing to 3.1 min.", "r²SCAN single point, 8 runs: from 26 s (9 atoms, 1,800 k-points) to 49 s (45 atoms, 55 k-points, cell with vacuum) on 16 vCPUs, summing to 4.7 min.", "Together these used 3.2 vCPU-hours.", "These runs were for 4 cuts of its faces together."]}}